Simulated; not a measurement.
{"formula": "Rb2LaReN4", "space_group": "I-4", "property": "band gap", "method": {"name": "HSE06, without phonons or spin–orbit coupling, but for the values that name the coupling", "program": "dft", "known_error": "In our tests on 150 semiconductors to which it gave 1 to 4 eV, HSE06 missed the measured gap by 0.3 eV on average, and was up to about 1 eV too narrow in ionic ones."}, "notes": ["HSE06's band edges were sought on its k-mesh, at points where the ground state's bands lie at or near their edges, and where its own levels pointed to a narrower gap. So a place that symmetry doesn't fix is usually taken from those bands, and is only rough.", "The change that spin–orbit coupling makes to the gap is from HSE06 made self-consistent with it.", "Coordinates of k are in the reciprocal axes of the conventional cell."], "values": {"band_gap_eV": 2.88, "gap_type": "indirect", "valence_top_at": "near k = (0.2, 0.63, 0.03)", "conduction_bottom_at": "Γ", "least_direct_gap_eV": 2.92, "least_direct_gap_at": "Γ", "band_gap_with_spin_orbit_eV": 2.85, "gap_type_with_spin_orbit": "indirect, but nearly direct", "least_direct_gap_with_spin_orbit_eV": 2.87}, "structure": {"cell": {"a": 6.351, "c": 8.517}, "sites": [["Rb", "2a", 0, 0, 0], ["Rb", "2c", 0, 0.5, 0.25], ["La", "2b", 0, 0, 0.5], ["Re", "2d", 0, 0.5, 0.75], ["N", "8g", 0.1294, 0.3007, 0.631]], "relaxed_in": "r²SCAN", "starting_structure": "a calculated one from the Alexandria database"}, "ground_state": {"method": "r²SCAN", "program": "dft", "energy_above_hull_meV_per_atom": 0, "band_gap_eV": 2.24, "band_gap_with_spin_orbit_eV": 2.22, "magnetic_order": "none"}, "run_times": {"this_property": ["HSE06 single point with band energies, 2 runs (8 atoms, bands at 1 k-point): 7 s (3×3×3 k-mesh) and 9 s (4×4×4 k-mesh) on 16 vCPUs.", "HSE06+SOC single point with band energies (8 atoms, 3×3×3 k-mesh, bands at 1 k-point): 37 s on 16 vCPUs (AMD EPYC).", "Together these used 14 vCPU-minutes."]}}